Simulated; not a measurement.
{"formula": "Na2Ni2TeO6", "space_group": "C2/m", "property": "refractive index and optical absorption", "method": {"name": "r²SCAN+U by independent particles, moved to HSE06's gap, without excitons, local fields, phonons or spin–orbit coupling", "program": "dft", "known_error": "We have no test on magnets, and in our tests on 54 other crystals with direct gaps over 1.2 eV, it missed the refractive index measured below the gap by 3% on average."}, "notes": ["In a magnet one shift for all transitions is crude, and those within an ion's own shell, which colour many such crystals, are missing. If p, d or f levels of Te form a band edge, spin–orbit coupling mixes them, which can brighten a weak or forbidden transition, though not one that parity forbids, and can shrink the spread between polarisations.", "The onsets share the error of HSE06's gap. In our tests on 44 magnetic insulators of 3d metals, HSE06 missed the measured gap, mostly an edge of absorption, by 0.7 eV on average, and was usually too wide.", "The remaining notes are on the crystal's structure and ground state.", "In our tests on oxides of divalent Mn or Ni, the gap in r²SCAN with a U was mostly too narrow, by up to 1.8 eV.", "r²SCAN+U can choose the wrong magnetic order, or give one to a crystal that really has none."], "values": {"refractive_index_at_long_wavelengths": 1.82, "electronic_permittivity": 3.32, "refractive_index_at_589_nm": 1.85, "refractive_index_at_589_nm_by_polarisation": {"perpendicular to the ab plane": 1.77, "along b": 1.9, "along a": 1.9}, "birefringence_at_long_wavelengths": 0.115, "birefringence_at_589_nm": 0.127, "abbe_number": 37, "onset_of_direct_absorption_at_1_per_μm_eV": 4.95, "onset_above_band_gap_eV": 0.88, "onset_of_direct_absorption_at_10_per_μm_eV": 5.3, "direct_absorption_at_589_nm_per_μm": 0, "efficiency_of_an_ideal_solar_cell_0.5_μm_thick_by_direct_absorption_percent": 0.0}, "structure": {"cell": {"a": 5.275, "b": 8.986, "c": 5.758, "beta": 109.59}, "sites": [["Na", "4g", 0, 0.1785, 0], ["Ni", "4h", 0, 0.3351, 0.5], ["Te", "2c", 0, 0, 0.5], ["O", "4i", 0.2357, 0, 0.3044], ["O", "8j", 0.2234, 0.1583, 0.6958]], "relaxed_in": "r²SCAN+U (U = 2.4 eV on Ni)", "starting_structure": "a calculated one from the Open Quantum Materials Database"}, "ground_state": {"method": "r²SCAN+U", "program": "dft", "energy_above_hull_meV_per_atom": 0, "magnetic_order": "antiferromagnetic"}, "notes_on_the_results": {"notes": ["Every transition is moved up by 1.05 eV, which makes the least direct gap 4.07 eV, as in HSE06. That is also its band gap.", "The transition across r²SCAN+U's least direct gap is weak: its Kane energy 2|p|²/m is 0.02 eV, as a mean over polarisations. The first transition at that point whose mean Kane energy is 1 eV or more lies 1.40 eV higher.", "Direct absorption that is under 1 per μm, but can still matter in a thick piece, begins at the least direct gap of 4.07 eV.", "Some polarisation reaches 1 per μm at 4.90 eV, and at 5.26 eV all of them do, a spread of 0.36 eV. The first polarisation lies along a and the last nearly perpendicular to the ab plane, 89° apart.", "Up to 11 eV, the mean ε₂, smoothed by 0.1 eV, has peaks of 2.0 at 5.6 eV, 2.8 at 6.5 eV and 2.4 at 7.5 eV."]}, "run_times": {"this_property": ["HSE06 single point with band energies (22 atoms, 30 k-points, bands at 5 k-points, spin-polarised): 26 s on 16 vCPUs (AMD EPYC).", "r²SCAN+U single point with independent-particle optics (22 atoms, 147 k-points, 185 bands, k·p interpolation between the k-points, spin-polarised): 3.0 min on 16 vCPUs (Intel Xeon).", "r²SCAN+U single point with independent-particle optics (22 atoms, 147 k-points, 1 k-point for the optics, 53 empty bands, spin-polarised): 37 s on 16 vCPUs (Intel Xeon).", "Together these used 65 vCPU-minutes."]}}